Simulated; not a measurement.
{"formula": "BaBiZnF7", "space_group": "P2_1/c", "property": "refractive index and optical absorption", "method": {"name": "r²SCAN by independent particles, moved to HSE06's gap, without excitons, local fields, phonons or spin–orbit coupling", "program": "dft", "known_error": "In our tests on 54 crystals with direct gaps over 1.2 eV, it missed the refractive index measured below the gap by 3% on average, while Abbe numbers were about a quarter too high, and absorption near the edge was often only half the measured."}, "notes": ["If p, d or f levels of Bi form a band edge, spin–orbit coupling mixes them, which can brighten a weak or forbidden transition, though not one that parity forbids, and can shrink the spread between polarisations.", "The onsets share the error of HSE06's gap. In our tests on 56 compounds of Tl, Pb or Bi, HSE06 without spin–orbit coupling missed the measured gap by 0.5 eV on average, and was usually too wide.", "Coordinates of k are in the reciprocal axes of the conventional cell.", "The remaining notes are on the crystal's structure and ground state.", "Without spin–orbit coupling, the gap in r²SCAN of a compound of Pb, Bi or Po can be far wider than the real one, as it is in PbTe and Bi₂Te₃.", "With spin–orbit coupling a gap in r²SCAN is usually too narrow, so it needn't be nearer the real one than the gap without."], "caution": "Some of these results are doubtful; see the notes after them.", "values": {"refractive_index_at_long_wavelengths": 1.64, "electronic_permittivity": 2.69, "refractive_index_at_589_nm": 1.66, "refractive_index_at_589_nm_by_polarisation": {"at 21° from a": 1.64, "at 25° from c": 1.66, "along b": 1.67}, "birefringence_at_long_wavelengths": 0.025, "birefringence_at_589_nm": 0.025, "abbe_number": 53, "onset_of_direct_absorption_at_1_per_μm_eV": 6.78, "onset_above_band_gap_eV": 0.07, "onset_of_direct_absorption_at_10_per_μm_eV": 6.87, "direct_absorption_at_589_nm_per_μm": 0, "efficiency_of_an_ideal_solar_cell_0.5_μm_thick_by_direct_absorption_percent": 0.0}, "structure": {"cell": {"a": 5.61, "b": 10.95, "c": 9.645, "beta": 93.61}, "sites": [["Ba", "4e", 0.2499, 0.1564, 0.0274], ["Bi", "4e", 0.2734, 0.5766, 0.1365], ["Zn", "4e", 0.2109, 0.6485, 0.7893], ["F", "4e", -0.0002, 0.2059, 0.2761], ["F", "4e", 0.0946, 0.5513, 0.6335], ["F", "4e", 0.0833, 0.1142, 0.5912], ["F", "4e", 0.3187, 0.7289, 0.9705], ["F", "4e", 0.3518, 0.0048, 0.3865], ["F", "4e", 0.3934, 0.5173, 0.3484], ["F", "4e", 0.4843, 0.7564, 0.7244]], "relaxed_in": "r²SCAN", "starting_structure": "a calculated one from the Materials Project"}, "ground_state": {"method": "r²SCAN", "program": "dft", "energy_above_hull_meV_per_atom": 31, "magnetic_order": "none"}, "notes_on_the_results": {"notes": ["Every transition is moved up by 1.00 eV, which makes the least direct gap 6.78 eV, as in HSE06. The band gap in HSE06 is 6.72 eV, and without phonons nothing is absorbed between the two.", "The transition across r²SCAN's least direct gap, at a point near k = (0.5, 0.22, 0), is weak: its Kane energy 2|p|²/m is 0.78 eV, as a mean over polarisations. That is summed over the 2 transitions within about 0.03 eV of the lowest. The first transition at that point whose mean Kane energy is 1 eV or more lies 0.17 eV higher. But absorption is strong just above that gap, so the transition across the least direct gap doesn't describe the edge.", "Some polarisation reaches 1 per μm at 6.78 eV, and at 6.87 eV all of them do, a spread of 0.09 eV. The first polarisation lies at 21° from a and the last at 25° from c, 90° apart.", "Up to 14 eV, the mean ε₂, smoothed by 0.1 eV, has peaks of 2.2 at 7.1 eV, 2.7 at 8.4 eV and 1.9 at 12.7 eV.", "Spin–orbit coupling, which is left out, narrows the least direct gap by 0.95 eV, and may move the onsets by as much.", "The remaining notes are on the crystal's structure and ground state.", "The crystal's relaxation moved far from the starting structure.", "The ground state's band edges weren't searched for again with spin–orbit coupling, so its gap with that may be too wide."]}, "run_times": {"this_property": ["HSE06 single point with band energies (40 atoms, 8 k-points, bands at 5 k-points): 68 s on 16 vCPUs (Intel Xeon).", "r²SCAN single point with independent-particle optics (40 atoms, 36 k-points, 18-point k-mesh for the optics, 325 bands, k·p interpolation between the k-points): 2.1 min on 16 vCPUs (Intel Xeon).", "r²SCAN single point with independent-particle optics (40 atoms, 36 k-points, 1 k-point for the optics, 104 empty bands): 39 s on 16 vCPUs (Intel Xeon).", "Together these used 62 vCPU-minutes."]}}